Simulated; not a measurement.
{"formula": "Ba2Zn3Ga4Ge", "space_group": "P-4m2", "property": "orbital make-up of the electronic states", "method": {"name": "r²SCAN, with Löwdin's projections of the states", "program": "our DFT code", "known_error": "In our tests on 61 crystals, our DFT code and VASP agreed within 0.05 eV on a centre and 1 point on a share nine times in ten, but another choice of orbitals often changes a share by 10 to 60% of itself, and typically moves a centre by 0.1 eV, or by 0.3 for an early metal's d and 0.7 for a metal's p."}, "notes": ["Our DFT code projects the states on free atoms' orbitals, made orthogonal by Löwdin's method, and our own script averages over energy, so counts and shares are approximate.", "A shell's centre is the mean energy of the middle 80% of its filled states, over all its element's atoms, and its marks are the means around their 10% and 90% points. Its count includes its share of the bonds, so a formally empty shell has one too.", "In our tests against measurement (in arXiv:1505.05245 and arXiv:2007.11150), r²SCAN put the d states of Zn and Cd 1.6 to 3.2 eV too high.", "Energies are from the Fermi level, and states are counted down to −17 eV. A shell may have gaps between its marks, so its centre is a mean and needn't be a level. Weight in a distant band can pull a mark far out, and the centre too.", "Densities of states are of both spins, and are converged to about 5%, except beside narrow peaks and in dips. Those at the Fermi level are averaged over about 0.1 eV, so beside a steep edge they take in its tail.", "The rest of the states lies in shells that aren't named, such as most elements' outer s, or in no orbital, as between the atoms. Most metals' empty p shells aren't projected on, so their neighbours' counts and shares take in part of that weight.", "The empty d shell of Ba is projected on for the shares, and not for the counts.", "The d shell of Ba is wide enough to take in part of the neighbours' states, so its weight at the Fermi level can be too high.", "These states are calculated without spin–orbit coupling, which would split Ba 5p."], "values": {"filled_shells": {"Ba 5p": {"electrons_per_atom": 5.9, "centre_eV": -13.42, "lower_mark_eV": -13.6, "upper_mark_eV": -12.2}, "Zn 3d": {"electrons_per_atom": 10.0, "centre_eV": -7.37, "lower_mark_eV": -7.7, "upper_mark_eV": -7.1}, "Ga 4s": {"electrons_per_atom": 1.5, "centre_eV": -5.95, "lower_mark_eV": -9.0, "upper_mark_eV": -2.2}, "Ga 4p": {"electrons_per_atom": 2.8, "centre_eV": -2.55, "lower_mark_eV": -8.1, "upper_mark_eV": -0.5}, "Ge 4s": {"electrons_per_atom": 1.4, "centre_eV": -8.39, "lower_mark_eV": -10.6, "upper_mark_eV": -3.5}, "Ge 4p": {"electrons_per_atom": 3.0, "centre_eV": -3.28, "lower_mark_eV": -7.6, "upper_mark_eV": -0.8}}, "states_at_the_fermi_level_per_eV_per_atom": 0.34, "mean_states_per_eV_per_atom_in_ranges_from_the_fermi_level": {"−1.5 to 0 eV": 0.47, "−0.3 to 0 eV": 0.4, "0 to 0.3 eV": 0.36, "0 to 1.5 eV": 0.27}, "shares_at_the_fermi_level_percent": {"Ga 4p": 51, "Ba 5d": 23, "Ge 4p": 6, "Ga 4s": 5, "Ge 4s": 2, "Zn 3d": 1, "the rest": 12}, "states_at_the_fermi_level_per_eV_per_atom_of_its_element": {"Ba 5d": 0.4, "Zn 3d": 0.011, "Ga 4s": 0.038, "Ga 4p": 0.43, "Ge 4s": 0.056, "Ge 4p": 0.21}}, "structure": {"cell": {"a": 4.483, "c": 10.946}, "sites": [["Ba", "2g", 0, 0.5, 0.2469], ["Zn", "1a", 0, 0, 0], ["Zn", "2g", 0, 0.5, 0.6278], ["Ga", "1c", 0.5, 0.5, 0.5], ["Ga", "1d", 0, 0, 0.5], ["Ga", "2g", 0, 0.5, 0.8689], ["Ge", "1b", 0.5, 0.5, 0]], "relaxed_in": "r²SCAN", "starting_structure": "a calculated one from the Alexandria database"}, "ground_state": {"method": "r²SCAN", "program": "our DFT code", "energy_above_hull_meV_per_atom": 63, "magnetic_order": "none"}, "notes_on_the_results": {"notes": ["Within 1.5 eV of the Fermi level the density of states, per eV and atom and averaged over about 0.1 eV, is highest (0.64) at −0.75 eV. It stays above half of that from −2.08 to +0.03 eV, which reaches beyond those 1.5 eV. Within 1.5 eV of the Fermi level it is lowest (0.18) at +1.05 eV."]}, "run_times": {"this_property": ["Our DFT code, r²SCAN single point with density of states, 2 runs (10 atoms, 256 k-points, 1,350-point k-mesh for the density of states): 42 to 44 s each on 16 vCPUs.", "Of these, the runs added for the analysis of the shells (methods run: r²SCAN) used 12 vCPU-minutes.", "Of these, the runs added for the analysis of the Fermi level (methods run: r²SCAN) used 11 vCPU-minutes.", "A calculation may also rest on runs that weren't added for it."]}}